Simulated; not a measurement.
{"series": "on several surfaces: SiH₄ binds at X–H and loses H as H₂", "what_changes": "the surface", "about": "These values are gathered from the members' own records, and the series may have further members that aren't given here. A pair of members is compared in the methods that have both. The methods disagree on it if two put it in opposite orders, each by more than any stated margin, and it's otherwise too close to tell if one is within that margin. Signs are counted likewise. A percentage is null where the mean size is within the margin. Agreement between methods doesn't show that they're right.", "quantities": [{"quantity": "the barrier from the lowest earlier minimum on the surface to the saddle, in eV", "methods_and_checks": [{"for": ["amorphous SiO₂ with 4.1 OH per nm²", "α-cristobalite SiO₂(101) with 4.9 single silanols per nm²", "β-Si₃N₄(0001) with 6.0 NH₂ and 6.0 NH per nm²"], "about": "Plane-wave PAW DFT on slabs in the DFT code, with no zero-point terms. A learned potential proposed the structures, r²SCAN+rVV10 converged them, and any other method is a single point on those. This sort of step missed our check against measurements. Against 4 measured apparent activation energies, of silanes with silica's OH and of water with Al–CH₃, with zero-point terms added, r²SCAN+rVV10 was off by 0.27 eV on average (31% of their mean size), and too low in 2. On the same structures the error was 0.26 eV (30%) in HSE06-D3(BJ), 0.28 eV (33%) in rev-vdW-DF2, 0.48 eV (56%) in RPBE. Of 5 differences over 0.3 eV between those cases, r²SCAN+rVV10 had the right sign in 3, and was off by 0.45 eV (55%) on average. One reference was measured in supercritical CO₂, and one is our slope through two measured rates. No barrier of a metal precursor, or on a nitride, was checked. As a rough test of energies, one molecule's ligand exchanges in r²SCAN+rVV10 released this share of a whole cycle's measured heat, which includes the film's condensation: 72% for Al₂O₃. RPBE has no dispersion term, so can put a state that dispersion binds, as it does a large adsorbed molecule, far too high. The methods' agreement is therefore also counted without it. A value “on a cluster” is a hybrid's on the slab, corrected to the named method on a cluster that is cut from it, and so isn't independent of that hybrid's."}, {"for": ["hydroxylated α-Al₂O₃(0001), with 15.3 bridging OH per nm²"], "about": "Plane-wave PAW DFT on slabs in the DFT code, with no zero-point terms. A learned potential proposed the structures, r²SCAN+rVV10 converged them, and any other method is a single point on those. This sort of step missed our check against measurements. Against 4 measured apparent activation energies, of silanes with silica's OH and of water with Al–CH₃, with zero-point terms added, r²SCAN+rVV10 was off by 0.27 eV on average (31% of their mean size), and too low in 2. On the same structures the error was 0.26 eV (30%) in HSE06-D3(BJ), 0.28 eV (33%) in rev-vdW-DF2, 0.48 eV (56%) in RPBE. Of 5 differences over 0.3 eV between those cases, r²SCAN+rVV10 had the right sign in 3, and was off by 0.45 eV (55%) on average. One reference was measured in supercritical CO₂, and one is our slope through two measured rates. No barrier of a metal precursor, or on a nitride, was checked. As a rough test of energies, one molecule's ligand exchanges in r²SCAN+rVV10 released this share of a whole cycle's measured heat, which includes the film's condensation: 72% for Al₂O₃. RPBE has no dispersion term, so can put a state that dispersion binds, as it does a large adsorbed molecule, far too high. The methods' agreement is therefore also counted without it."}], "members": [{"member": "amorphous SiO₂ with 4.1 OH per nm²", "note": "It lies at whichever site of one amorphous patch its own search chose, so a difference from another member can be that of their sites.", "r²SCAN+rVV10": 1.5, "CCSD(T) on a cluster": 1.87, "HSE06-D3(BJ)": 1.64, "rev-vdW-DF2": 1.48, "RPBE": 1.53, "ωB97M-V": 1.82}, {"member": "hydroxylated α-Al₂O₃(0001), with 15.3 bridging OH per nm²", "r²SCAN+rVV10": 1.29, "HSE06-D3(BJ)": 1.29, "rev-vdW-DF2": 1.27, "RPBE": 1.61, "ωB97M-V": 1.49}, {"member": "α-cristobalite SiO₂(101) with 4.9 single silanols per nm²", "r²SCAN+rVV10": 1.58, "CCSD(T) on a cluster": 1.83, "HSE06-D3(BJ)": 1.62, "rev-vdW-DF2": 1.59, "RPBE": 1.69, "ωB97M-V": 1.76}, {"member": "β-Si₃N₄(0001) with 6.0 NH₂ and 6.0 NH per nm²", "r²SCAN+rVV10": 1.45, "CCSD(T) on a cluster": 1.68, "HSE06-D3(BJ)": 1.43, "rev-vdW-DF2": 1.44, "RPBE": 1.62, "ωB97M-V": 1.63}], "agreement": {"margin": 0.03, "all methods but CCSD(T) on a cluster and RPBE": {"on_each_member's_sign": {"agree": 4, "disagree": 0}, "on_each_pair's_order": {"agree": 5, "disagree": 1}}, "all methods": {"on_each_member's_sign": {"agree": 4, "disagree": 0}, "on_each_pair's_order": {"agree": 2, "disagree": 3, "too_close_to_tell": 1}}, "HSE06-D3(BJ) against r²SCAN+rVV10": {"on_each_member's_sign": {"agree": 4, "disagree": 0}, "on_each_pair's_order": {"agree": 5, "disagree": 0, "too_close_to_tell": 1}, "mean_difference": 0.04, "mean_absolute_difference_as_percent_of_the_mean_size": 3.4, "mean_absolute_difference_in_changes_between_members_as_percent_of_their_mean_size": 56.5}, "rev-vdW-DF2 against r²SCAN+rVV10": {"on_each_member's_sign": {"agree": 4, "disagree": 0}, "on_each_pair's_order": {"agree": 6, "disagree": 0}, "mean_difference": -0.01, "mean_absolute_difference_as_percent_of_the_mean_size": 1.0, "mean_absolute_difference_in_changes_between_members_as_percent_of_their_mean_size": 10.9}, "ωB97M-V against r²SCAN+rVV10": {"on_each_member's_sign": {"agree": 4, "disagree": 0}, "on_each_pair's_order": {"agree": 5, "disagree": 1}, "mean_difference": 0.22, "mean_absolute_difference_as_percent_of_the_mean_size": 15.1, "mean_absolute_difference_in_changes_between_members_as_percent_of_their_mean_size": 47.8}, "RPBE against r²SCAN+rVV10": {"on_each_member's_sign": {"agree": 4, "disagree": 0}, "on_each_pair's_order": {"agree": 3, "disagree": 2, "too_close_to_tell": 1}, "mean_difference": 0.158, "mean_absolute_difference_as_percent_of_the_mean_size": 10.8, "mean_absolute_difference_in_changes_between_members_as_percent_of_their_mean_size": 101.1}, "CCSD(T) on a cluster against r²SCAN+rVV10": {"on_each_member's_sign": {"agree": 3, "disagree": 0}, "on_each_pair's_order": {"agree": 2, "disagree": 1}, "mean_difference": 0.283, "mean_absolute_difference_as_percent_of_the_mean_size": 18.8, "mean_absolute_difference_in_changes_between_members_as_percent_of_their_mean_size": 107.7}}}, {"quantity": "the largest rise on the whole way from the reactants to the products, any desorption included, in eV", "methods_and_checks": [{"for": ["amorphous SiO₂ with 4.1 OH per nm²", "α-cristobalite SiO₂(101) with 4.9 single silanols per nm²", "β-Si₃N₄(0001) with 6.0 NH₂ and 6.0 NH per nm²"], "about": "Plane-wave PAW DFT on slabs in the DFT code, with no zero-point terms. A learned potential proposed the structures, r²SCAN+rVV10 converged them, and any other method is a single point on those. This sort of step missed our check against measurements. Against 4 measured apparent activation energies, of silanes with silica's OH and of water with Al–CH₃, with zero-point terms added, r²SCAN+rVV10 was off by 0.27 eV on average (31% of their mean size), and too low in 2. On the same structures the error was 0.26 eV (30%) in HSE06-D3(BJ), 0.28 eV (33%) in rev-vdW-DF2, 0.48 eV (56%) in RPBE. Of 5 differences over 0.3 eV between those cases, r²SCAN+rVV10 had the right sign in 3, and was off by 0.45 eV (55%) on average. One reference was measured in supercritical CO₂, and one is our slope through two measured rates. No barrier of a metal precursor, or on a nitride, was checked. As a rough test of energies, one molecule's ligand exchanges in r²SCAN+rVV10 released this share of a whole cycle's measured heat, which includes the film's condensation: 72% for Al₂O₃. RPBE has no dispersion term, so can put a state that dispersion binds, as it does a large adsorbed molecule, far too high. The methods' agreement is therefore also counted without it. A value “on a cluster” is a hybrid's on the slab, corrected to the named method on a cluster that is cut from it, and so isn't independent of that hybrid's."}, {"for": ["hydroxylated α-Al₂O₃(0001), with 15.3 bridging OH per nm²"], "about": "Plane-wave PAW DFT on slabs in the DFT code, with no zero-point terms. A learned potential proposed the structures, r²SCAN+rVV10 converged them, and any other method is a single point on those. This sort of step missed our check against measurements. Against 4 measured apparent activation energies, of silanes with silica's OH and of water with Al–CH₃, with zero-point terms added, r²SCAN+rVV10 was off by 0.27 eV on average (31% of their mean size), and too low in 2. On the same structures the error was 0.26 eV (30%) in HSE06-D3(BJ), 0.28 eV (33%) in rev-vdW-DF2, 0.48 eV (56%) in RPBE. Of 5 differences over 0.3 eV between those cases, r²SCAN+rVV10 had the right sign in 3, and was off by 0.45 eV (55%) on average. One reference was measured in supercritical CO₂, and one is our slope through two measured rates. No barrier of a metal precursor, or on a nitride, was checked. As a rough test of energies, one molecule's ligand exchanges in r²SCAN+rVV10 released this share of a whole cycle's measured heat, which includes the film's condensation: 72% for Al₂O₃. RPBE has no dispersion term, so can put a state that dispersion binds, as it does a large adsorbed molecule, far too high. The methods' agreement is therefore also counted without it."}], "members": [{"member": "amorphous SiO₂ with 4.1 OH per nm²", "note": "It lies at whichever site of one amorphous patch its own search chose, so a difference from another member can be that of their sites.", "r²SCAN+rVV10": 1.5, "CCSD(T) on a cluster": 1.87, "HSE06-D3(BJ)": 1.64, "rev-vdW-DF2": 1.48, "RPBE": 1.67, "ωB97M-V": 1.82}, {"member": "hydroxylated α-Al₂O₃(0001), with 15.3 bridging OH per nm²", "r²SCAN+rVV10": 1.29, "HSE06-D3(BJ)": 1.29, "rev-vdW-DF2": 1.27, "RPBE": 1.74, "ωB97M-V": 1.49}, {"member": "α-cristobalite SiO₂(101) with 4.9 single silanols per nm²", "r²SCAN+rVV10": 1.58, "CCSD(T) on a cluster": 1.83, "HSE06-D3(BJ)": 1.62, "rev-vdW-DF2": 1.59, "RPBE": 1.81, "ωB97M-V": 1.76}, {"member": "β-Si₃N₄(0001) with 6.0 NH₂ and 6.0 NH per nm²", "r²SCAN+rVV10": 1.45, "CCSD(T) on a cluster": 1.68, "HSE06-D3(BJ)": 1.43, "rev-vdW-DF2": 1.44, "RPBE": 1.83, "ωB97M-V": 1.63}], "agreement": {"margin": 0.03, "all methods but CCSD(T) on a cluster and RPBE": {"on_each_member's_sign": {"agree": 4, "disagree": 0}, "on_each_pair's_order": {"agree": 5, "disagree": 1}}, "all methods": {"on_each_member's_sign": {"agree": 4, "disagree": 0}, "on_each_pair's_order": {"agree": 2, "disagree": 3, "too_close_to_tell": 1}}, "HSE06-D3(BJ) against r²SCAN+rVV10": {"on_each_member's_sign": {"agree": 4, "disagree": 0}, "on_each_pair's_order": {"agree": 5, "disagree": 0, "too_close_to_tell": 1}, "mean_difference": 0.04, "mean_absolute_difference_as_percent_of_the_mean_size": 3.4, "mean_absolute_difference_in_changes_between_members_as_percent_of_their_mean_size": 56.5}, "rev-vdW-DF2 against r²SCAN+rVV10": {"on_each_member's_sign": {"agree": 4, "disagree": 0}, "on_each_pair's_order": {"agree": 6, "disagree": 0}, "mean_difference": -0.01, "mean_absolute_difference_as_percent_of_the_mean_size": 1.0, "mean_absolute_difference_in_changes_between_members_as_percent_of_their_mean_size": 10.9}, "ωB97M-V against r²SCAN+rVV10": {"on_each_member's_sign": {"agree": 4, "disagree": 0}, "on_each_pair's_order": {"agree": 5, "disagree": 1}, "mean_difference": 0.22, "mean_absolute_difference_as_percent_of_the_mean_size": 15.1, "mean_absolute_difference_in_changes_between_members_as_percent_of_their_mean_size": 47.8}, "RPBE against r²SCAN+rVV10": {"on_each_member's_sign": {"agree": 4, "disagree": 0}, "on_each_pair's_order": {"agree": 3, "disagree": 2, "too_close_to_tell": 1}, "mean_difference": 0.307, "mean_absolute_difference_as_percent_of_the_mean_size": 21.1, "mean_absolute_difference_in_changes_between_members_as_percent_of_their_mean_size": 107.6}, "CCSD(T) on a cluster against r²SCAN+rVV10": {"on_each_member's_sign": {"agree": 3, "disagree": 0}, "on_each_pair's_order": {"agree": 2, "disagree": 1}, "mean_difference": 0.283, "mean_absolute_difference_as_percent_of_the_mean_size": 18.8, "mean_absolute_difference_in_changes_between_members_as_percent_of_their_mean_size": 107.7}}}, {"quantity": "the saddle's energy from the gas, in eV", "methods_and_checks": [{"for": ["amorphous SiO₂ with 4.1 OH per nm²", "α-cristobalite SiO₂(101) with 4.9 single silanols per nm²", "β-Si₃N₄(0001) with 6.0 NH₂ and 6.0 NH per nm²"], "about": "Plane-wave PAW DFT on slabs in the DFT code, with no zero-point terms. A learned potential proposed the structures, r²SCAN+rVV10 converged them, and any other method is a single point on those. This sort of step missed our check against measurements. Against 4 measured apparent activation energies, of silanes with silica's OH and of water with Al–CH₃, with zero-point terms added, r²SCAN+rVV10 was off by 0.27 eV on average (31% of their mean size), and too low in 2. On the same structures the error was 0.26 eV (30%) in HSE06-D3(BJ), 0.28 eV (33%) in rev-vdW-DF2, 0.48 eV (56%) in RPBE. Of 5 differences over 0.3 eV between those cases, r²SCAN+rVV10 had the right sign in 3, and was off by 0.45 eV (55%) on average. One reference was measured in supercritical CO₂, and one is our slope through two measured rates. No barrier of a metal precursor, or on a nitride, was checked. As a rough test of energies, one molecule's ligand exchanges in r²SCAN+rVV10 released this share of a whole cycle's measured heat, which includes the film's condensation: 72% for Al₂O₃. RPBE has no dispersion term, so can put a state that dispersion binds, as it does a large adsorbed molecule, far too high. The methods' agreement is therefore also counted without it. A value “on a cluster” is a hybrid's on the slab, corrected to the named method on a cluster that is cut from it, and so isn't independent of that hybrid's."}, {"for": ["hydroxylated α-Al₂O₃(0001), with 15.3 bridging OH per nm²"], "about": "Plane-wave PAW DFT on slabs in the DFT code, with no zero-point terms. A learned potential proposed the structures, r²SCAN+rVV10 converged them, and any other method is a single point on those. This sort of step missed our check against measurements. Against 4 measured apparent activation energies, of silanes with silica's OH and of water with Al–CH₃, with zero-point terms added, r²SCAN+rVV10 was off by 0.27 eV on average (31% of their mean size), and too low in 2. On the same structures the error was 0.26 eV (30%) in HSE06-D3(BJ), 0.28 eV (33%) in rev-vdW-DF2, 0.48 eV (56%) in RPBE. Of 5 differences over 0.3 eV between those cases, r²SCAN+rVV10 had the right sign in 3, and was off by 0.45 eV (55%) on average. One reference was measured in supercritical CO₂, and one is our slope through two measured rates. No barrier of a metal precursor, or on a nitride, was checked. As a rough test of energies, one molecule's ligand exchanges in r²SCAN+rVV10 released this share of a whole cycle's measured heat, which includes the film's condensation: 72% for Al₂O₃. RPBE has no dispersion term, so can put a state that dispersion binds, as it does a large adsorbed molecule, far too high. The methods' agreement is therefore also counted without it."}], "members": [{"member": "amorphous SiO₂ with 4.1 OH per nm²", "note": "It lies at whichever site of one amorphous patch its own search chose, so a difference from another member can be that of their sites.", "r²SCAN+rVV10": 1.17, "CCSD(T) on a cluster": 1.51, "HSE06-D3(BJ)": 1.23, "rev-vdW-DF2": 1.17, "RPBE": 1.67, "ωB97M-V": 1.45}, {"member": "hydroxylated α-Al₂O₃(0001), with 15.3 bridging OH per nm²", "r²SCAN+rVV10": 0.99, "HSE06-D3(BJ)": 0.92, "rev-vdW-DF2": 1.0, "RPBE": 1.74, "ωB97M-V": 1.16}, {"member": "α-cristobalite SiO₂(101) with 4.9 single silanols per nm²", "r²SCAN+rVV10": 1.36, "CCSD(T) on a cluster": 1.59, "HSE06-D3(BJ)": 1.35, "rev-vdW-DF2": 1.39, "RPBE": 1.81, "ωB97M-V": 1.52}, {"member": "β-Si₃N₄(0001) with 6.0 NH₂ and 6.0 NH per nm²", "r²SCAN+rVV10": 1.22, "CCSD(T) on a cluster": 1.42, "HSE06-D3(BJ)": 1.14, "rev-vdW-DF2": 1.26, "RPBE": 1.83, "ωB97M-V": 1.36}], "agreement": {"margin": 0.03, "all methods but CCSD(T) on a cluster and RPBE": {"on_each_member's_sign": {"agree": 4, "disagree": 0}, "on_each_pair's_order": {"agree": 5, "disagree": 1}}, "all methods": {"on_each_member's_sign": {"agree": 4, "disagree": 0}, "on_each_pair's_order": {"agree": 3, "disagree": 2, "too_close_to_tell": 1}}, "HSE06-D3(BJ) against r²SCAN+rVV10": {"on_each_member's_sign": {"agree": 4, "disagree": 0}, "on_each_pair's_order": {"agree": 5, "disagree": 1}, "mean_difference": -0.025, "mean_absolute_difference_as_percent_of_the_mean_size": 4.6, "mean_absolute_difference_in_changes_between_members_as_percent_of_their_mean_size": 41.4}, "rev-vdW-DF2 against r²SCAN+rVV10": {"on_each_member's_sign": {"agree": 4, "disagree": 0}, "on_each_pair's_order": {"agree": 6, "disagree": 0}, "mean_difference": 0.02, "mean_absolute_difference_as_percent_of_the_mean_size": 1.7, "mean_absolute_difference_in_changes_between_members_as_percent_of_their_mean_size": 12.1}, "ωB97M-V against r²SCAN+rVV10": {"on_each_member's_sign": {"agree": 4, "disagree": 0}, "on_each_pair's_order": {"agree": 5, "disagree": 1}, "mean_difference": 0.188, "mean_absolute_difference_as_percent_of_the_mean_size": 15.8, "mean_absolute_difference_in_changes_between_members_as_percent_of_their_mean_size": 37.1}, "RPBE against r²SCAN+rVV10": {"on_each_member's_sign": {"agree": 4, "disagree": 0}, "on_each_pair's_order": {"agree": 4, "disagree": 1, "too_close_to_tell": 1}, "mean_difference": 0.578, "mean_absolute_difference_as_percent_of_the_mean_size": 48.7, "mean_absolute_difference_in_changes_between_members_as_percent_of_their_mean_size": 87.1}, "CCSD(T) on a cluster against r²SCAN+rVV10": {"on_each_member's_sign": {"agree": 3, "disagree": 0}, "on_each_pair's_order": {"agree": 2, "disagree": 1}, "mean_difference": 0.257, "mean_absolute_difference_as_percent_of_the_mean_size": 20.5, "mean_absolute_difference_in_changes_between_members_as_percent_of_their_mean_size": 73.7}}}, {"quantity": "the adsorption energy, in eV", "methods_and_checks": [{"for": ["amorphous SiO₂ with 4.1 OH per nm²", "α-cristobalite SiO₂(101) with 4.9 single silanols per nm²", "β-Si₃N₄(0001) with 6.0 NH₂ and 6.0 NH per nm²"], "about": "Plane-wave PAW DFT on slabs in the DFT code, with no zero-point terms. A learned potential proposed the structures, r²SCAN+rVV10 converged them, and any other method is a single point on those. This sort of step missed our check against measurements. Against 4 measured apparent activation energies, of silanes with silica's OH and of water with Al–CH₃, with zero-point terms added, r²SCAN+rVV10 was off by 0.27 eV on average (31% of their mean size), and too low in 2. On the same structures the error was 0.26 eV (30%) in HSE06-D3(BJ), 0.28 eV (33%) in rev-vdW-DF2, 0.48 eV (56%) in RPBE. Of 5 differences over 0.3 eV between those cases, r²SCAN+rVV10 had the right sign in 3, and was off by 0.45 eV (55%) on average. One reference was measured in supercritical CO₂, and one is our slope through two measured rates. No barrier of a metal precursor, or on a nitride, was checked. As a rough test of energies, one molecule's ligand exchanges in r²SCAN+rVV10 released this share of a whole cycle's measured heat, which includes the film's condensation: 72% for Al₂O₃. RPBE has no dispersion term, so can put a state that dispersion binds, as it does a large adsorbed molecule, far too high. The methods' agreement is therefore also counted without it. A value “on a cluster” is a hybrid's on the slab, corrected to the named method on a cluster that is cut from it, and so isn't independent of that hybrid's."}, {"for": ["hydroxylated α-Al₂O₃(0001), with 15.3 bridging OH per nm²"], "about": "Plane-wave PAW DFT on slabs in the DFT code, with no zero-point terms. A learned potential proposed the structures, r²SCAN+rVV10 converged them, and any other method is a single point on those. This sort of step missed our check against measurements. Against 4 measured apparent activation energies, of silanes with silica's OH and of water with Al–CH₃, with zero-point terms added, r²SCAN+rVV10 was off by 0.27 eV on average (31% of their mean size), and too low in 2. On the same structures the error was 0.26 eV (30%) in HSE06-D3(BJ), 0.28 eV (33%) in rev-vdW-DF2, 0.48 eV (56%) in RPBE. Of 5 differences over 0.3 eV between those cases, r²SCAN+rVV10 had the right sign in 3, and was off by 0.45 eV (55%) on average. One reference was measured in supercritical CO₂, and one is our slope through two measured rates. No barrier of a metal precursor, or on a nitride, was checked. As a rough test of energies, one molecule's ligand exchanges in r²SCAN+rVV10 released this share of a whole cycle's measured heat, which includes the film's condensation: 72% for Al₂O₃. RPBE has no dispersion term, so can put a state that dispersion binds, as it does a large adsorbed molecule, far too high. The methods' agreement is therefore also counted without it."}], "members": [{"member": "amorphous SiO₂ with 4.1 OH per nm²", "note": "It lies at whichever site of one amorphous patch its own search chose, so a difference from another member can be that of their sites.", "r²SCAN+rVV10": -0.33, "CCSD(T) on a cluster": -0.36, "HSE06-D3(BJ)": -0.41, "rev-vdW-DF2": -0.31, "RPBE": 0.14, "ωB97M-V": -0.37}, {"member": "hydroxylated α-Al₂O₃(0001), with 15.3 bridging OH per nm²", "r²SCAN+rVV10": -0.3, "HSE06-D3(BJ)": -0.37, "rev-vdW-DF2": -0.27, "RPBE": 0.12, "ωB97M-V": -0.33}, {"member": "α-cristobalite SiO₂(101) with 4.9 single silanols per nm²", "r²SCAN+rVV10": -0.22, "CCSD(T) on a cluster": -0.24, "HSE06-D3(BJ)": -0.27, "rev-vdW-DF2": -0.2, "RPBE": 0.12, "ωB97M-V": -0.24}, {"member": "β-Si₃N₄(0001) with 6.0 NH₂ and 6.0 NH per nm²", "r²SCAN+rVV10": -0.23, "CCSD(T) on a cluster": -0.26, "HSE06-D3(BJ)": -0.29, "rev-vdW-DF2": -0.18, "RPBE": 0.21, "ωB97M-V": -0.27}], "agreement": {"margin": 0.03, "all methods but CCSD(T) on a cluster and RPBE": {"on_each_member's_sign": {"agree": 4, "disagree": 0}, "on_each_pair's_order": {"agree": 4, "disagree": 0, "too_close_to_tell": 2}}, "all methods": {"on_each_member's_sign": {"agree": 0, "disagree": 4}, "on_each_pair's_order": {"agree": 2, "disagree": 0, "too_close_to_tell": 4}}, "HSE06-D3(BJ) against r²SCAN+rVV10": {"on_each_member's_sign": {"agree": 4, "disagree": 0}, "on_each_pair's_order": {"agree": 4, "disagree": 0, "too_close_to_tell": 2}, "mean_difference": -0.065, "mean_absolute_difference_as_percent_of_the_mean_size": 24.1, "mean_absolute_difference_in_changes_between_members_as_percent_of_their_mean_size": 25.0}, "rev-vdW-DF2 against r²SCAN+rVV10": {"on_each_member's_sign": {"agree": 4, "disagree": 0}, "on_each_pair's_order": {"agree": 4, "disagree": 0, "too_close_to_tell": 2}, "mean_difference": 0.03, "mean_absolute_difference_as_percent_of_the_mean_size": 11.1, "mean_absolute_difference_in_changes_between_members_as_percent_of_their_mean_size": 25.0}, "ωB97M-V against r²SCAN+rVV10": {"on_each_member's_sign": {"agree": 4, "disagree": 0}, "on_each_pair's_order": {"agree": 4, "disagree": 0, "too_close_to_tell": 2}, "mean_difference": -0.0325, "mean_absolute_difference_as_percent_of_the_mean_size": 12.0, "mean_absolute_difference_in_changes_between_members_as_percent_of_their_mean_size": 17.5}, "RPBE against r²SCAN+rVV10": {"on_each_member's_sign": {"agree": 0, "disagree": 4}, "on_each_pair's_order": {"agree": 2, "disagree": 0, "too_close_to_tell": 4}, "mean_difference": 0.417, "mean_absolute_difference_as_percent_of_the_mean_size": 154.6, "mean_absolute_difference_in_changes_between_members_as_percent_of_their_mean_size": 102.5}, "CCSD(T) on a cluster against r²SCAN+rVV10": {"on_each_member's_sign": {"agree": 3, "disagree": 0}, "on_each_pair's_order": {"agree": 2, "disagree": 0, "too_close_to_tell": 1}, "mean_difference": -0.0267, "mean_absolute_difference_as_percent_of_the_mean_size": 10.3, "mean_absolute_difference_in_changes_between_members_as_percent_of_their_mean_size": 9.1}}}, {"quantity": "the reaction energy, in eV", "methods_and_checks": [{"for": ["amorphous SiO₂ with 4.1 OH per nm²", "α-cristobalite SiO₂(101) with 4.9 single silanols per nm²", "β-Si₃N₄(0001) with 6.0 NH₂ and 6.0 NH per nm²"], "about": "Plane-wave PAW DFT on slabs in the DFT code, with no zero-point terms. A learned potential proposed the structures, r²SCAN+rVV10 converged them, and any other method is a single point on those. This sort of step missed our check against measurements. Against 4 measured apparent activation energies, of silanes with silica's OH and of water with Al–CH₃, with zero-point terms added, r²SCAN+rVV10 was off by 0.27 eV on average (31% of their mean size), and too low in 2. On the same structures the error was 0.26 eV (30%) in HSE06-D3(BJ), 0.28 eV (33%) in rev-vdW-DF2, 0.48 eV (56%) in RPBE. Of 5 differences over 0.3 eV between those cases, r²SCAN+rVV10 had the right sign in 3, and was off by 0.45 eV (55%) on average. One reference was measured in supercritical CO₂, and one is our slope through two measured rates. No barrier of a metal precursor, or on a nitride, was checked. As a rough test of energies, one molecule's ligand exchanges in r²SCAN+rVV10 released this share of a whole cycle's measured heat, which includes the film's condensation: 72% for Al₂O₃. RPBE has no dispersion term, so can put a state that dispersion binds, as it does a large adsorbed molecule, far too high. The methods' agreement is therefore also counted without it. A value “on a cluster” is a hybrid's on the slab, corrected to the named method on a cluster that is cut from it, and so isn't independent of that hybrid's."}, {"for": ["hydroxylated α-Al₂O₃(0001), with 15.3 bridging OH per nm²"], "about": "Plane-wave PAW DFT on slabs in the DFT code, with no zero-point terms. A learned potential proposed the structures, r²SCAN+rVV10 converged them, and any other method is a single point on those. This sort of step missed our check against measurements. Against 4 measured apparent activation energies, of silanes with silica's OH and of water with Al–CH₃, with zero-point terms added, r²SCAN+rVV10 was off by 0.27 eV on average (31% of their mean size), and too low in 2. On the same structures the error was 0.26 eV (30%) in HSE06-D3(BJ), 0.28 eV (33%) in rev-vdW-DF2, 0.48 eV (56%) in RPBE. Of 5 differences over 0.3 eV between those cases, r²SCAN+rVV10 had the right sign in 3, and was off by 0.45 eV (55%) on average. One reference was measured in supercritical CO₂, and one is our slope through two measured rates. No barrier of a metal precursor, or on a nitride, was checked. As a rough test of energies, one molecule's ligand exchanges in r²SCAN+rVV10 released this share of a whole cycle's measured heat, which includes the film's condensation: 72% for Al₂O₃. RPBE has no dispersion term, so can put a state that dispersion binds, as it does a large adsorbed molecule, far too high. The methods' agreement is therefore also counted without it."}], "members": [{"member": "amorphous SiO₂ with 4.1 OH per nm²", "note": "It lies at whichever site of one amorphous patch its own search chose, so a difference from another member can be that of their sites.", "r²SCAN+rVV10": -0.98, "HSE06-D3(BJ)": -0.96, "rev-vdW-DF2": -0.96, "RPBE": -0.58, "ωB97M-V": -0.97}, {"member": "hydroxylated α-Al₂O₃(0001), with 15.3 bridging OH per nm²", "r²SCAN+rVV10": -1.0, "HSE06-D3(BJ)": -1.0, "rev-vdW-DF2": -0.94, "RPBE": -0.38, "ωB97M-V": -1.0}, {"member": "α-cristobalite SiO₂(101) with 4.9 single silanols per nm²", "r²SCAN+rVV10": -0.89, "CCSD(T) on a cluster": -0.92, "HSE06-D3(BJ)": -0.85, "rev-vdW-DF2": -0.83, "RPBE": -0.53, "ωB97M-V": -0.88}, {"member": "β-Si₃N₄(0001) with 6.0 NH₂ and 6.0 NH per nm²", "r²SCAN+rVV10": -0.58, "CCSD(T) on a cluster": -0.6, "HSE06-D3(BJ)": -0.6, "rev-vdW-DF2": -0.55, "RPBE": -0.16, "ωB97M-V": -0.57}], "agreement": {"margin": 0.03, "all methods but RPBE and CCSD(T) on a cluster": {"on_each_member's_sign": {"agree": 4, "disagree": 0}, "on_each_pair's_order": {"agree": 5, "disagree": 0, "too_close_to_tell": 1}}, "all methods": {"on_each_member's_sign": {"agree": 4, "disagree": 0}, "on_each_pair's_order": {"agree": 4, "disagree": 2}}, "HSE06-D3(BJ) against r²SCAN+rVV10": {"on_each_member's_sign": {"agree": 4, "disagree": 0}, "on_each_pair's_order": {"agree": 5, "disagree": 0, "too_close_to_tell": 1}, "mean_difference": 0.01, "mean_absolute_difference_as_percent_of_the_mean_size": 2.3, "mean_absolute_difference_in_changes_between_members_as_percent_of_their_mean_size": 14.8}, "rev-vdW-DF2 against r²SCAN+rVV10": {"on_each_member's_sign": {"agree": 4, "disagree": 0}, "on_each_pair's_order": {"agree": 5, "disagree": 0, "too_close_to_tell": 1}, "mean_difference": 0.0425, "mean_absolute_difference_as_percent_of_the_mean_size": 4.9, "mean_absolute_difference_in_changes_between_members_as_percent_of_their_mean_size": 11.1}, "ωB97M-V against r²SCAN+rVV10": {"on_each_member's_sign": {"agree": 4, "disagree": 0}, "on_each_pair's_order": {"agree": 5, "disagree": 0, "too_close_to_tell": 1}, "mean_difference": 0.0075, "mean_absolute_difference_as_percent_of_the_mean_size": 0.9, "mean_absolute_difference_in_changes_between_members_as_percent_of_their_mean_size": 2.2}, "RPBE against r²SCAN+rVV10": {"on_each_member's_sign": {"agree": 4, "disagree": 0}, "on_each_pair's_order": {"agree": 4, "disagree": 1, "too_close_to_tell": 1}, "mean_difference": 0.45, "mean_absolute_difference_as_percent_of_the_mean_size": 52.2, "mean_absolute_difference_in_changes_between_members_as_percent_of_their_mean_size": 59.3}, "CCSD(T) on a cluster against r²SCAN+rVV10": {"on_each_member's_sign": {"agree": 2, "disagree": 0}, "on_each_pair's_order": {"agree": 1, "disagree": 0}, "mean_difference": -0.025, "mean_absolute_difference_as_percent_of_the_mean_size": 3.4, "mean_absolute_difference_in_changes_between_members_as_percent_of_their_mean_size": 3.2}}}]}